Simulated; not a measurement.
{"formula": "MnCr2Se4", "space_group": "C2/m", "property": "band gap and magnetic moments under pressure", "method": {"name": "r²SCAN, from cells of slightly less and more volume with the shape and atoms relaxed, at 0 K", "program": "dft", "known_error": "In our tests of r²SCAN on nine mostly stiff crystals without moments, the gap's dE/d ln V was on average 1.0 eV from the measured one and its dE/dP 7 meV per GPa, though a soft crystal's error per GPa can be many times that, and those tests say nothing of a magnet's slopes."}, "notes": ["The remaining notes are on the crystal's structure and ground state.", "A real form can lie above another if it is made at high pressure or temperature. DFT can also misrank two forms, as r²SCAN puts rutile above anatase, and hcp Co above bcc.", "r²SCAN can choose the wrong magnetic order, or give one to a crystal that really has none."], "caution": "Some of these results are doubtful; see the notes after them.", "structure": {"cell": {"a": 13.728, "b": 3.69, "c": 6.399, "beta": 117.77}, "sites": [["Mn", "2a", 0, 0, 0], ["Cr", "4i", 0.2565, 0, 0.2681], ["Se", "4i", 0.132, 0, 0.461], ["Se", "4i", 0.3635, 0, 0.0272]], "relaxed_in": "r²SCAN", "starting_structure": "a calculated one from the Materials Project"}, "values": {"gap_slope_with_pressure_meV_per_GPa": -8.7, "gap_slope_with_log_volume_eV": 0.53, "least_direct_gap_slope_with_log_volume_eV": 0.54, "log_moment_slope_with_log_volume": 0.36, "hydrostatic_bulk_modulus_GPa": 61.1}, "ground_state": {"method": "r²SCAN", "program": "dft", "energy_above_hull_meV_per_atom": 27, "band_gap_eV": 0.78, "magnetic_order": "antiferromagnetic"}, "notes_on_the_results": {"notes": ["With 2% less and more volume (steps of 0.02 in ln V), and the shape and atoms relaxed, in the same magnetic order, the pressure changes by +1.28 and −1.17 GPa, which is a bulk modulus of 61.1 GPa. Each 1% of volume changes a by 0.45%, b by 0.25% and c by 0.29%, and the angles too.", "The r²SCAN gap changes by −12 meV when squeezed and by +9 meV when stretched, so dE/d ln V is 0.53 eV and dE/dP is −8.7 meV per GPa.", "The least direct gap changes by −12 meV when squeezed and by +10 meV when stretched, so its dE/d ln V is 0.54 eV and its dE/dP is −8.9 meV per GPa.", "The integral of the spin density's size, which is 1.66 μB per atom, changes by −0.73% when squeezed and by +0.72% when stretched, so d ln m/d ln V is 0.36.", "A slope of under 1 eV in the volume is within the method's error, so even its sign is unsure.", "The remaining notes are on the crystal's structure and ground state.", "The crystal lies 27 meV per atom above another structure of this formula, one built by analogy with a form of MnCr₂S₄, in space group Fd-3m.", "A non-collinear magnetic order, of which none was calculated, is likely to be lower.", "In its magnetic order, a distortion shifts atoms by up to 0.03 Å, which is averaged out in the structure that is given.", "Without a U, the gap in r²SCAN of a compound with moments on an open d shell can be several times too narrow."]}, "run_times": {"this_property": ["r²SCAN relaxation in a fixed cell, 9 runs (14 atoms, 120 k-points, spin-polarised): from 22 s (1 step) to 1.7 min (5 steps) on 16 vCPUs, summing to 6.3 min.", "r²SCAN single point with band energies, 3 runs (14 atoms, 120 k-points, bands at 44 k-points, spin-polarised): 24 to 52 s each on 16 vCPUs, summing to 1.7 min.", "Together these used 2.1 vCPU-hours."]}}